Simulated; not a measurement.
{"material": "amorphous Al₇₇Si₁₇Ca₆ oxide", "family": "silicate glasses and oxynitrides", "design": {"base": "Al", "second": "Si", "second_percent": 17, "third": "Ca", "third_percent": 6, "fourth": null, "fourth_percent": 0, "nitrogen": 0}, "nominal_atomic_percent": {"Al": 30.14, "Ca": 2.35, "O": 60.86, "Si": 6.65}, "method": "The learned potential PET-MAD-S 1.6 cooled 6 melts of about 100 atoms (starting temperature 3200 to 3500 K) at 70 to 77 K/ps, with its pressure corrected to DFT's, to 45% of their starting temperature, and then to 300 K in a few ps. r²SCAN+rVV10 then relaxed each glass's atoms and volume at 0 K. Springs kept the hot anions from pairing. So fast a quench leaves more disorder than a real glass has, and the composition may really crystallise or unmix. VASP then calculated the cells in r²SCAN+rVV10 at one k-point, without spin. A cell counts as relaxed if no force is over 0.15 eV/Å. A learned potential proposes how the ions follow a strain or a field, and directions in which it slides are pinned. That can leave one cell's modulus a fifth too high. The moduli are Voigt's averages, an upper bound. Neighbours are counted within 1.32 times the cation's usual distance to its three nearest anions, and their means are over the cations. The mean bond length averages each kind of bond's median. The formation energy is from the elements' crystals and molecules, whose runs had their own cutoff and k-meshes, with no correction. The electrons' responses are plain r²SCAN's. The spectrum is of independent electrons on a finer mesh, with the empty bands raised by HSE06's shift. Tauc's line is fitted where α is 30,000 to 200,000 per cm, and no gap is given where it ends well below the cells' lowest transitions. The index is at 633 nm, from ε∞ in a finite field, with that spectrum's dispersion.", "check_against_measurements": {"summary": "Against measurements on dense films and bulk glasses of oxides and oxynitrides, this method's mean error, and its root-mean-square error in a change, were: density 1% low and 5% (45 cases); Young's modulus 18% low and 21% (29 cases); index 1% high and 3% (34 cases); dielectric constant κ 3% low and 37% (76 cases); Tauc gap 13% low and 23% (31 cases, and 1 with no value). Over amorphous materials of all sorts, they were 1% high and 2% for 50 bond lengths, and 1% high and 13% for 53 coordination numbers. No formation energy or thermal conductivity was compared.", "properties": {"density": {"bar": "met", "least_change_taken_as_resolved": "12%"}, "Young's modulus": {"bar": "missed, with an error in a change of 21% (23% among films), against a bar of 11% and 64% for predicting no change", "least_change_taken_as_resolved": "26%"}, "refractive index": {"bar": "missed, with an error in a change of 4.1% among films, against a bar of 3.5% and 19% for predicting no change", "least_change_taken_as_resolved": "7%"}, "dielectric constant κ": {"bar": "missed, with an error in a change of 37% (45% among films), against a bar of 15% and 90% for predicting no change", "least_change_taken_as_resolved": "57%"}, "Tauc gap": {"bar": "missed, with an error in a change of 23%, against a bar of 9% and 39% for predicting no change", "least_change_taken_as_resolved": "26%"}, "mean bond length": {"bar": "missed, with an error in a change of 2.7% among films, against a bar of 2% and 22% for predicting no change", "least_change_taken_as_resolved": "4%"}, "mean coordination number": {"bar": "missed, with an error in a change of 13% (15% among films), against a bar of 10% and 69% for predicting no change", "least_change_taken_as_resolved": "17%"}}}, "density_g_per_cm3": {"mean": 3.014, "standard_error": 0.048, "cells": 6}, "youngs_modulus_gpa": {"mean": 132.81, "standard_error": 6.71, "cells": 6}, "refractive_index": {"mean": 1.641, "standard_error": 0.012, "cells": 4}, "static_dielectric_constant": {"mean": 7.704, "standard_error": 0.283, "cells": 4}, "tauc_gap_ev": {"mean": 5.747, "standard_error": 0.058, "cells": 4}, "mean_coordination": {"mean": 4.577, "standard_error": 0.052, "cells": 6}, "mean_bond_length_angstrom": {"mean": 1.83, "standard_error": 0.008, "cells": 6}, "formation_energy_ev_per_atom": {"mean": -3.18, "standard_error": 0.006, "cells": 6}, "reuss_lower_bound_on_youngs_modulus_gpa": 119.765, "neighbours": {"Al": {"O": {"number": 4.556, "median_distance_angstrom": 1.808}}, "Ca": {"O": {"number": 6.357, "median_distance_angstrom": 2.397}}, "O": {"Al": {"number": 2.253, "median_distance_angstrom": 1.808}, "Ca": {"number": 0.245, "median_distance_angstrom": 2.397}, "Si": {"number": 0.445, "median_distance_angstrom": 1.629}}, "Si": {"O": {"number": 4.05, "median_distance_angstrom": 1.629}}}, "spectrum": {"note": "Near and below the gap it includes the defect states that so fast a quench leaves.", "photon_energy_ev": [4.7, 5.2, 5.7, 6.2, 6.7, 7.2, 7.7, 8.2, 8.7], "epsilon_2": [0.0, 0.001, 0.018, 0.078, 0.187, 0.29, 0.483, 0.694, 0.899]}, "notes_on_the_results": {"remarks": ["HSE06's highest filled and lowest empty levels at Γ, which may be a defect's, lie 5.46, 5.36, 5.23, 5.32 eV apart in the cells. It puts the six levels on each side of the gap 1.15 eV further apart, on average, than r²SCAN does.", "Tauc's line is fitted to the cells' mean r²SCAN spectrum of independent electrons, raised by that much, where α is 30,000 to 200,000 cm⁻¹. α first reaches 10,000 cm⁻¹ at 6.10 eV and 100,000 cm⁻¹ at 7.75 eV.", "The cells' own indices are 1.637, 1.664, 1.609, 1.654, and those cells' mean density is 2.978 g/cm³."]}, "run_times": ["melt and quench on the learned potential PET-MAD-S 1.6 (with VASP's single points, to correct its pressure), 6 runs (99 to 100 atoms): 7,233 to 8,158 s each on 4 vCPUs (AMD EPYC).", "r²SCAN+rVV10 relaxation in VASP, 6 runs (99 to 100 atoms): 176 to 675 s each on 16 vCPUs (AMD EPYC, Intel Xeon).", "r²SCAN response to a field in VASP, 4 runs (99 to 100 atoms): 868 to 955 s each on 16 vCPUs (AMD EPYC).", "r²SCAN+rVV10 force constants in VASP, 4 runs (99 to 100 atoms): 381 to 632 s each on 16 vCPUs (AMD EPYC, Intel Xeon).", "r²SCAN+rVV10 elastic constants in VASP, 6 runs (99 to 100 atoms): 723 to 1,073 s each on 16 vCPUs (AMD EPYC).", "HSE06 levels in VASP, 4 runs (99 to 100 atoms): 117 to 169 s each on 16 vCPUs (AMD EPYC, Intel Xeon).", "r²SCAN optical spectrum in VASP, 4 runs (99 to 100 atoms): 344 to 598 s each on 16 vCPUs (AMD EPYC, Intel Xeon)."]}